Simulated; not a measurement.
{"formula": "Hf6CrSi2", "space_group": "P-62m", "property": "magnetic ground state among collinear orders", "method": {"name": "r²SCAN", "program": "dft", "known_error": "On metals of V to Ni other than oxides and halides in our tests, it told rightly whether a magnet has a net moment or is an antiferromagnet in 82 of 96, made strong magnets' net moments 14% too large on average, and gave moments to 13 of 22 that have no magnetic order. Its competing phases and elements may have used any of our builds. Put on one zero, their energies agreed within 0.13 meV per atom in nine of ten, but about one magnetic run in fifty ended in another state."}, "notes": ["The moments are spins alone, and a site's is that within a sphere whose radius is about 0.4 of its atom's shortest bond.", "A label such as Hf1 counts that element's sites, in the structure's order.", "The values with spin–orbit coupling rest on a further run, with no atom moved and the spins started along c. All the others leave it out.", "r²SCAN puts the magnetic metals Cr, Fe and Co too low in energy beside many of their compounds, so one that has been made can seem unstable, most of all where that element is among its competing phases.", "Plain r²SCAN's moments in the antiferromagnetic metals that we tested were about right where the measured ones are large, but 1 to 2 μB too high where those are about 2 μB or less. Plain r²SCAN also gives moments, small or large, to many metals that have no magnetic order."], "caution": "Some of these results are doubtful; see the notes after them.", "values": {"magnetic_order": "antiferromagnetic", "kind_of_order_is_decided_in_this_method": true, "net_moment_μB_per_formula_unit": 0.0, "site_moments_μB": {"Hf1": [0.16, -0.16], "Cr": [2.15, -2.15]}, "with_spin_orbit": {"sizes_of_spin_moments_μB": {"Hf": {"from": 0.0, "to": 0.16}, "Cr": 2.15}}, "without_it_on_the_same_k_points": {"sizes_of_spin_moments_μB": {"Hf": {"from": 0.0, "to": 0.16}, "Cr": 2.15}}, "list_of_orders": [{"order": "the ground state's order (spins opposed in all of the Cr–Cr pairs at 3.70 Å and 2/3 at 7.31 Å)", "energy_meV_per_magnetic_atom": -30}, {"order": "spins opposed in all of the Cr–Cr pairs at 3.70 Å and none at 7.31 Å", "energy_meV_per_magnetic_atom": -11.9}, {"order": "spins opposed in half of the Cr–Cr pairs at 3.70 Å and 2/3 at 7.31 Å", "energy_meV_per_magnetic_atom": -3.6}, {"order": "parallel spins", "energy_meV_per_magnetic_atom": 0}]}, "structure": {"cell": {"a": 7.357, "c": 3.659}, "sites": [["Hf", "3f", 0.4068, 0, 0], ["Hf", "3g", 0.7448, 0, 0.5], ["Cr", "1a", 0, 0, 0], ["Si", "2d", "1/3", "2/3", 0.5]], "relaxed_in": "r²SCAN", "starting_structure": "a guess, made by putting other elements into a known structure and scaling its cell"}, "ground_state": {"method": "r²SCAN", "program": "dft", "energy_above_hull_meV_per_atom": 145}, "notes_on_the_results": {"notes": ["By their coarse meshes of k-points, the list's energies can be several meV off.", "Spins are opposed in all of the Cr–Cr pairs at 3.66 Å. The spins form alternating (101) layers, 3.2 Å apart.", "This is the lowest state found from 11 collinear starts. The list's distances and energies, per Cr, are from rougher runs with fewer k-points, on the structure relaxed from parallel spins. With the two compared states relaxed and with the full k-points, this state lies 42 meV per Cr below parallel spins. The list leaves out further states, from +0.8 up.", "By our own fit to the orders' energies, the couplings compete. So a non-collinear order, which this search leaves out, is likely to be lower."]}}